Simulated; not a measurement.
{"formula": "Cu3In", "space_group": "I4/mmm", "property": "plasma frequency and Fermi velocity", "method": {"name": "r²SCAN", "program": "The DFT code and BoltzTraP2 26.3.1", "known_error": "In our tests on 28 metals, its plasma frequencies missed the measured ones by 13% in the median and were mostly too high, most of all in the magnets Fe and FeSn, at 1.7 and 2.6 times the measured."}, "notes": ["BoltzTraP2 interpolated the bands from 851 irreducible k-points. The sums over the Fermi surface are at 300 K, without spin–orbit coupling. The plasma frequency is Drude's, unscreened. All electrons are taken to have one mean free path λ, which isn't calculated. Correlations that make electrons heavier are left out."], "caution": "The crystal's structure or ground state is in some doubt; see the notes after the results.", "values": {"plasma_frequency_eV": 9.19, "rms_fermi_velocity_1e5_m_per_s": 12.9, "resistivity_times_mean_free_path_1e-16_ohm_m2": 7.59, "lowest_plasma_frequency_eV": 9.07, "highest_plasma_frequency_eV": 9.43, "resistivity_times_mean_free_path_along_best_axis_1e-16_ohm_m2": 7.29, "resistivity_times_mean_free_path_along_worst_axis_1e-16_ohm_m2": 7.74}, "structure": {"cell": {"a": 3.875, "c": 7.36}, "sites": [["Cu", "2a", 0, 0, 0], ["Cu", "4d", 0, 0.5, 0.25], ["In", "2b", 0, 0, 0.5]], "relaxed_in": "r²SCAN", "starting_structure": "a guess, made by putting other elements into another crystal's structure, and relaxing or resizing it with learned potentials"}, "ground_state": {"method": "r²SCAN", "program": "dft", "energy_above_hull_meV_per_atom": 44, "magnetic_order": "none"}, "notes_on_the_results": {"notes": ["The plasma frequency is 9.07 eV in the ab plane and 9.43 along c, with a root mean square of 9.19. On their own k-mesh, these sums have 0.27 states per eV and atom at the Fermi level.", "The resistivity times λ is 7.74 × 10⁻¹⁶ Ω m² in the ab plane and 7.29 along c, with a harmonic mean of 7.59.", "The remaining notes are on the crystal's structure and ground state.", "Another structure of this formula, one from the Materials Project in space group P6_3/mmc, lies 23 meV per atom below the crystal."]}, "run_times": {"this_property": ["r²SCAN single point with band energies, 5 runs (4 atoms, 800 k-points): from 7 s (bands at 320 k-points) to 16 s (bands at 851 k-points) on 4 vCPUs, summing to 51 s.", "BoltzTraP2, band interpolation and Boltzmann transport, 3 runs (4 atoms, 3 bands): from 6 s (163 irreducible k-points) to 11 s (851 irreducible k-points) on 4 vCPUs (AMD EPYC), summing to 23 s.", "Together these used 4.9 vCPU-minutes."]}}